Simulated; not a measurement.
{"formula": "Ca2Ag5Zn", "space_group": "Cmcm", "property": "plasma frequency and Fermi velocity", "method": {"name": "r²SCAN", "program": "The DFT code and BoltzTraP2 26.3.1", "known_error": "In our tests on 28 metals, its plasma frequencies missed the measured ones by 13% in the median and were mostly too high, most of all in the magnets Fe and FeSn, at 1.7 and 2.6 times the measured."}, "notes": ["BoltzTraP2 interpolated the bands from 5280 irreducible k-points. The sums over the Fermi surface are at 300 K, without spin–orbit coupling. The plasma frequency is Drude's, unscreened. All electrons are taken to have one mean free path λ, which isn't calculated. Correlations that make electrons heavier are left out."], "values": {"plasma_frequency_eV": 4.39, "rms_fermi_velocity_1e5_m_per_s": 6.51, "resistivity_times_mean_free_path_1e-16_ohm_m2": 18.1, "lowest_plasma_frequency_eV": 3.35, "highest_plasma_frequency_eV": 5.17, "resistivity_times_mean_free_path_along_best_axis_1e-16_ohm_m2": 13.5, "resistivity_times_mean_free_path_along_worst_axis_1e-16_ohm_m2": 27.5}, "structure": {"cell": {"a": 4.36, "b": 16.645, "c": 9.673}, "sites": [["Ca", "4a", 0, 0, 0], ["Ca", "4c", 0, 0.1965, 0.25], ["Ag", "4c", 0, 0.394, 0.25], ["Ag", "8f", 0, 0.1932, 0.6061], ["Ag", "8f", 0, 0.3612, 0.5366], ["Zn", "4c", 0, 0.5483, 0.25]], "relaxed_in": "r²SCAN", "starting_structure": "a calculated one from the Alexandria database"}, "ground_state": {"method": "r²SCAN", "program": "dft", "energy_above_hull_meV_per_atom": 64, "magnetic_order": "none"}, "notes_on_the_results": {"notes": ["The plasma frequency is 5.17 eV along c, 4.47 along a and 3.35 along b, with a root mean square of 4.39. On their own k-mesh, these sums have 0.38 states per eV and atom at the Fermi level.", "The resistivity times λ is 13.5 × 10⁻¹⁶ Ω m² along c, 18.1 along a and 27.5 along b, with a harmonic mean of 18.1."]}, "run_times": {"this_property": ["r²SCAN single point with band energies, 21 runs (16 atoms, 144 k-points): from 20 s (bands at 64 k-points) to 84 s (bands at 320 k-points) on 16 vCPUs (Intel Xeon), summing to 18 min.", "BoltzTraP2, band interpolation and Boltzmann transport, 5 runs (16 atoms, 9 bands): from 3 s (64 irreducible k-points) to 20 s (1,938 irreducible k-points) on 4 vCPUs (AMD EPYC), summing to 40 s.", "BoltzTraP2, band interpolation and Boltzmann transport (16 atoms, 9 bands, 5,280 irreducible k-points): 90 s on 32 vCPUs (Intel Xeon).", "Together these used 5.7 vCPU-hours."]}}